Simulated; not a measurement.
{"formula": "SrGa2B2O7", "space_group": "Cmcm", "property": "Seebeck coefficient against doping and temperature", "of": {"carriers": "holes"}, "method": {"name": "Boltzmann equation at a constant relaxation time, on r²SCAN's bands with spin–orbit coupling", "program": "The DFT code and BoltzTraP2 26.3.1"}, "notes": ["BoltzTraP2 interpolated the bands from 116 k-points that symmetry leaves distinct, and misses further points near the edges by about 1 meV.", "Each mass is that of one parabolic band with as many holes and the same conductivity or Seebeck coefficient.", "The values without an axis are for grains of all orientations side by side.", "While one sign of carrier conducts, the coefficient depends on how the relaxation time changes with energy, and not on its length. The second set of values has scattering in proportion to the density of states, which in doped crystals missed measurements by more, nearly always falling short, and sometimes had the wrong sign.", "Doping only moves the Fermi level in the static crystal's bands, which is crude at 10²¹ per cm³. Phonon drag and polarons are left out, and whether the crystal can be so doped or so heated isn't calculated.", "The remaining notes are on the crystal's structure and ground state.", "The gap in r²SCAN is typically 20 to 30% too narrow, by our tests."], "caution": "Some of these results are doubtful; see the notes after them.", "structure": {"cell": {"a": 11.71, "b": 8.372, "c": 5.702}, "sites": [["Sr", "4c", 0, 0.1835, 0.25], ["Ga", "8g", 0.2091, 0.9157, 0.25], ["B", "8g", 0.1093, 0.5961, 0.25], ["O", "4c", 0, 0.6624, 0.25], ["O", "8e", 0.1298, 0, 0], ["O", "8g", 0.1303, 0.4353, 0.25], ["O", "8g", 0.1996, 0.6965, 0.25]], "relaxed_in": "r²SCAN", "starting_structure": "a measured one from the Crystallography Open Database"}, "values": {"net_doping_per_cm3": [1e+18, 1e+19, 1e+20, 1e+21], "seebeck_coefficient_microvolt_per_K": {"300 K": [759, 561, 364, 177], "600 K": [826, 628, 429, 232], "900 K": [857, 659, 460, 262]}, "seebeck_coefficient_with_scattering_by_density_of_states_microvolt_per_K": {"300 K": [698, 500, 305, 138], "600 K": [795, 597, 399, 207], "900 K": [834, 636, 438, 241]}, "seebeck_coefficient_by_axis_microvolt_per_K": {"a": {"300 K": [729, 530, 333, 141], "600 K": [796, 598, 399, 203], "900 K": [844, 645, 447, 252]}, "b": {"300 K": [730, 531, 335, 152], "600 K": [810, 612, 414, 220], "900 K": [855, 657, 459, 262]}, "c": {"300 K": [803, 604, 406, 209], "600 K": [846, 647, 449, 248], "900 K": [863, 664, 466, 265]}}, "conductivity_over_relaxation_time_1e18_per_ohm_m_s": {"300 K": [0.0056, 0.055, 0.55, 5.1], "600 K": [0.0044, 0.044, 0.43, 4.1], "900 K": [0.0035, 0.035, 0.35, 3.4]}, "conductivity_over_relaxation_time_by_axis_1e18_per_ohm_m_s": {"a": {"300 K": [0.0046, 0.046, 0.45, 3.8], "600 K": [0.0028, 0.028, 0.27, 2.5], "900 K": [0.002, 0.02, 0.2, 1.9]}, "b": {"300 K": [0.0052, 0.052, 0.51, 4.2], "600 K": [0.0034, 0.034, 0.33, 3.1], "900 K": [0.0026, 0.026, 0.26, 2.5]}, "c": {"300 K": [0.0068, 0.068, 0.69, 7.4], "600 K": [0.0069, 0.069, 0.69, 6.9], "900 K": [0.0059, 0.059, 0.59, 5.8]}}, "fermi_level_below_the_valence_band_top_eV": {"300 K": [-0.16, -0.1, -0.04, 0.03], "600 K": [-0.39, -0.27, -0.15, -0.02], "900 K": [-0.63, -0.45, -0.27, -0.08]}, "conductivity_mass_in_electron_masses": {"300 K": [5.1, 5.1, 5.1, 5.5], "600 K": [6.5, 6.5, 6.5, 6.8], "900 K": [8.0, 8.0, 8.0, 8.3]}, "seebeck_mass_in_electron_masses": {"300 K": [7.8, 7.8, 7.9, 7.8], "600 K": [6.6, 6.6, 6.5, 6.3], "900 K": [5.6, 5.6, 5.6, 5.4]}, "highest_power_factor_over_relaxation_time_1e10_W_per_m_K2_s": {"300 K": 16, "600 K": 22, "900 K": 23}, "doping_at_that_power_factor_per_cm3": {"300 K": 1e+21, "600 K": 1e+21, "900 K": 1e+21}, "seebeck_coefficient_at_that_power_factor_microvolt_per_K": {"300 K": 177, "600 K": 232, "900 K": 262}, "gap_of_these_bands_eV": 4.85}, "ground_state": {"method": "r²SCAN", "program": "dft", "energy_above_hull_meV_per_atom": 5, "magnetic_order": "none"}, "notes_on_the_results": {"notes": ["The holes are so heavy that they may hop rather than move in bands, which the calculation assumes.", "The bands have a gap of 4.85 eV, against a gap of 4.85 eV without spin–orbit coupling.", "Within 0.3 eV of their top, the valence bands have maxima at a point near k = (0, 0.7, 0) (2 valleys), at the zone-boundary point k = (1, 0, 0) (one valley, 0.03 eV lower), at the zone-boundary point k = (0.5, 0.5, 0.5) (2 valleys, 0.12 eV lower), at the zone-boundary point k = (0.5, 0.5, 0) (one valley, 0.19 eV lower) and further off at other points. Here k is in the reciprocal axes of the conventional cell. Valleys with a barrier of under 15 meV between them count as one.", "The highest power factor is sought among the dopings of 10¹⁷ to 10²¹ per cm³ that give the coefficient the carriers' own sign, and leave the Fermi level within 0.5 eV of the gap. At 300, 600 and 900 K it is still rising at one of those limits."], "on_the_method": {"known_error": "In our only tests with gaps over 1 eV in r²SCAN, on three oxides and TiCoSb, whose gaps reach 2.2 eV, it fell short of all 14 measured coefficients, typically by a third."}}, "run_times": {"this_property": ["r²SCAN+SOC single point with band energies, 3 runs (24 atoms, 36 k-points): from 24 s (bands at 21 k-points) to 66 s (bands at 99 k-points) on 16 vCPUs (AMD EPYC), summing to 2.0 min.", "BoltzTraP2, band interpolation and Boltzmann transport (24 atoms, 16 bands, 116 irreducible k-points): 8 s on 4 vCPUs (Intel Xeon).", "BoltzTraP2, band interpolation and search for valleys (24 atoms, 16 bands, 116 irreducible k-points): 3 s on 4 vCPUs (Intel Xeon).", "Together these used 33 vCPU-minutes."]}}